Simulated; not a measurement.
{"formula": "RbS2IO8", "space_group": "C2/m", "property": "lattice thermal conductivity", "of": {"temperature_K": 300}, "method": {"name": "harmonic phonons by finite displacements in r²SCAN", "program": "Our DFT code for the forces and phonopy 4.13 for the interpolation, with our own scripts for the force constants and sums", "known_error": "In our tests of r²SCAN, 11 of 136 crystals with a measured structure had an imaginary mode, and in 7 crystals whose lowest mode was at 20i to 73i cm⁻¹, VASP's lay within 9 cm⁻¹ of it."}, "notes": ["The values leave out spin–orbit coupling.", "The remaining notes are on the crystal's structure and ground state.", "The gap in r²SCAN is typically 20 to 30% too narrow, by our tests."], "caution": "Some of these results are doubtful; see the notes after them.", "values": {"conductivity_W_per_m_K": null}, "structure": {"cell": {"a": 11.274, "b": 5.21, "c": 8.809, "beta": 123.43}, "sites": [["Rb", "2a", 0, 0, 0], ["S", "4i", 0.4064, 0, 0.2282], ["I", "2c", 0, 0, 0.5], ["O", "4i", 0.2988, 0, 0.268], ["O", "4i", 0.3628, 0, 0.0406], ["O", "8j", 0.0075, 0.269, 0.3209]], "relaxed_in": "r²SCAN", "starting_structure": "a calculated one from the Alexandria database"}, "ground_state": {"method": "r²SCAN", "program": "our DFT code", "energy_above_hull_meV_per_atom": 0, "magnetic_order": "none"}, "notes_on_the_results": {"notes": ["No conductivity was calculated, since the Boltzmann equation needs every phonon to be real.", "There are imaginary modes at 3 of the 6 wavevectors that were calculated. The lowest calculated mode is 26i cm⁻¹ at Γ. It has 83% of its kinetic energy on O and 14% on I. O moves furthest. So the crystal would distort at 0 K, unless zero-point motion prevents it. Heat can make such a structure stable, which harmonic phonons can't show."]}, "run_times": {"this_property": ["Our DFT code, r²SCAN single point, 27 runs (12 atoms, 96 k-points): 22 to 56 s each on 4 vCPUs (Intel Xeon), summing to 20 min.", "Our DFT code, r²SCAN single point, 74 runs (24 atoms, 48 k-points): 7 to 30 s each on 16 vCPUs, summing to 22 min.", "Our DFT code, r²SCAN DFPT permittivity and Born charges with their ground state (12 atoms, 48 k-points, further k-points of its own for the field's response): 19 s on 16 vCPUs (Intel Xeon).", "phonopy, phonon spectrum and thermal properties from given force constants (12 atoms): 6 s on 4 vCPUs (AMD EPYC).", "phonopy, phonon density of states from given force constants (12 atoms): 3 s on 4 vCPUs (AMD EPYC).", "Together these used 7.2 vCPU-hours."]}}